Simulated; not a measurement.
{"material": "amorphous SiO₂/largely crystalline HfO₂ with an oxide layer of 75% Cs and 25% Pb", "family": "dipole layers between amorphous silica and largely crystalline hafnia", "design": {"dopant": "Cs", "codopant": "Pb", "share": 25}, "added_cations_1e14_per_cm2": {"Cs": 5.44, "Pb": 1.81}, "method": "Learned potentials made this structure. NEP89 quenched the two films, and PET-MAD relaxed them, and then, with every mass set to 25 u, melted the middle of the stack at 5000 K, held it at 3200 K for 4.5 ps, cooled it to 1400 K in 9 ps and then to 100 K, and relaxed it. r²SCAN at 500 eV (PAW, Γ point, dipole correction) then relaxed it for up to 12 steps, towards 0.12 eV/Å. Atoms tagged 0 stayed where the potentials put them, and those tagged 2 moved as one body. The undoped stacks' and crystalline oxides' values were calculated beforehand in the DFT code, with the same PAW files. A threshold shift is the vacuum step of a blank, which is the same stack with a layer of HfO₂, less this stack's.", "check_against_measurements": "This method missed its check: for six elements, differences between mean shifts were 0.32 V off, where 0.25 was allowed and predicting no change gives 0.44. That supports a large change's direction, and not its size. The other quantities are unchecked. No measured shift was compared for Cs. No measured shift was compared for Pb.", "limits": "There is no silicon channel, gate metal or fixed charge, and the layer was put at the interface by hand. The potentials have no explicit long-range electrostatics. PET-MAD's energies favour large dipoles more than r²SCAN's do, so it probably exaggerates differences between layers. The slab's free faces can set its gap. The melt's height is fixed by an assumed volume for each oxide, which the added thickness mostly repeats.", "note": "This is one small glass. Its step scatters from glass to glass by 0.6 to 1.2 V, depending on the layer, so only the mean of many is a prediction. A state's shares are as the DFT code divides it among the atoms, and another division would give other shares.", "zero_of_the_shifts": "The blank only adds HfO₂ to HfO₂, which should shift nothing, yet its vacuum step lies 0.26 ± 0.05 V from that of the stack with no layer, for an unknown cause. So the zero of these shifts is unsure by about that much, and those from the blank were mostly more negative than the measured ones.", "threshold_shift_of_all_cells_V": {"mean": -2.036, "standard_error": 0.105, "cells": 127, "mean_from_the_stack_with_no_layer": -1.767}, "r2SCAN": {"vacuum_step_hafnia_less_silica_eV": 0.854, "slab_gap_eV": 3.172, "highest_filled_state_shares": {"O": 0.73, "Si": 0.01, "Hf": 0.03, "Cs": 0.01, "Pb": 0.22}, "lowest_empty_state_shares": {"O": 0.7, "Si": 0.24, "Hf": 0.0, "Cs": 0.05, "Pb": 0.0}, "threshold_shift_V": -2.798, "largest_force_left_eV_per_angstrom": 0.092, "dopants": {"Cs": {"effective_coordination_number": 5.53, "oxygen_bond_angstrom": 3.075, "share_of_its_oxygens_on_Si": 0.66, "share_of_its_oxygens_on_Hf": 0.34}, "Pb": {"effective_coordination_number": 2.99, "oxygen_bond_angstrom": 2.275, "share_of_its_oxygens_on_Si": 0.17, "share_of_its_oxygens_on_Hf": 0.83}}, "Si_O_Si_bridges": 46, "oxygens_on_one_Si": 4, "O_O_bonds": 0}, "structure_from_the_learned_potentials": {"cell_angstrom": [10.5, 10.5, 30.0], "elements": "O O O O O Si Si O Si Si Si Si O O O O O O Si O O O Si O Si Si O Si Si O O O O O O Si O O O O Si O O O O Si Si Si O O O Si Si Si O O O O O O O Si O O O Si O O Si Si O O Hf Hf O Hf Hf O Hf O O O O O Hf O O O O Hf O O Hf Hf Hf Hf Hf O Hf O O Hf Hf O O O O O O O O Hf O O Hf O Hf O O O O O Hf O O Hf O O O O O Hf O O O O Hf O Hf O O O Hf O Cs Pb Cs O Cs O O O Cs Cs O Cs Pb", "tags": "1110001010101101001111000100110001011100111010110101001111011100011100002121211222111211111221211111222121112222222222212111111221222111211212221111111111111", "positions_angstrom": [[7.933, 0.246, 10.138], [1.484, 7.468, 9.778], [3.288, 3.67, 14.727], [3.056, 2.138, 5.149], [9.836, 2.84, 7.441], [6.588, 8.017, 8.398], [8.518, 7.703, 12.9], [6.633, 6.939, 7.194], [2.802, 8.225, 9.212], [5.746, 5.693, 6.706], [4.162, 4.248, 10.626], [9.728, 3.36, 5.887], [10.236, 9.611, 9.928], [5.915, 0.073, 14.514], [7.892, 8.933, 8.244], [1.959, 0.217, 11.222], [4.562, 0.267, 6.316], [6.863, 2.815, 7.381], [6.035, 6.737, 11.342], [2.82, 1.438, 13.402], [5.306, 2.473, 13.54], [6.363, 7.424, 9.89], [1.737, 2.535, 5.982], [1.404, 1.349, 7.058], [3.181, 6.99, 6.562], [1.437, 5.817, 9.767], [0.522, 5.616, 8.39], [4.098, 9.515, 7.182], [8.299, 0.168, 11.741], [3.07, 9.241, 13.042], [2.936, 9.624, 8.334], [5.341, 8.984, 8.072], [10.031, 4.957, 6.012], [9.848, 0.759, 11.867], [1.696, 6.51, 6.16], [0.444, 0.399, 10.699], [3.63, 8.441, 10.573], [2.269, 6.867, 12.444], [3.284, 7.019, 8.196], [5.412, 4.876, 8.067], [3.15, 0.238, 12.363], [0.469, 1.629, 9.596], [5.357, 5.29, 11.033], [1.871, 3.975, 6.751], [3.548, 3.547, 11.942], [6.883, 3.196, 5.787], [0.689, 6.227, 12.557], [3.7, 2.88, 13.451], [3.531, 8.483, 6.06], [0.47, 5.378, 13.85], [0.426, 2.668, 5.026], [3.427, 7.942, 12.111], [5.512, 3.273, 8.182], [0.095, 1.511, 8.014], [0.59, 5.394, 11.083], [7.474, 6.611, 12.083], [2.882, 4.982, 9.862], [8.14, 9.166, 12.24], [6.562, 4.777, 5.657], [4.736, 0.432, 12.021], [7.294, 1.185, 12.474], [8.852, 9.942, 9.06], [9.449, 0.382, 7.916], [4.343, 6.039, 5.981], [8.344, 2.953, 5.179], [5.827, 0.95, 13.206], [5.051, 3.116, 9.747], [4.954, 7.415, 12.392], [0.892, 5.282, 6.852], [4.426, 1.811, 5.94], [4.299, 2.592, 7.363], [5.72, 2.302, 5.091], [7.416, 1.752, 24.544], [0.405, 2.808, 20.781], [2.163, 0.609, 24.963], [0.37, 7.994, 20.812], [3.915, 1.759, 24.543], [4.045, 6.635, 19.254], [9.352, 0.094, 19.275], [2.16, 5.863, 24.971], [0.412, 3.012, 22.964], [9.163, 8.302, 24.912], [9.125, 6.893, 20.962], [2.154, 9.388, 21.358], [3.884, 2.795, 20.783], [5.668, 0.609, 24.966], [4.004, 4.141, 19.299], [5.841, 1.706, 20.565], [3.725, 1.374, 19.235], [7.436, 2.924, 20.879], [8.966, 1.686, 20.513], [0.41, 5.538, 23.156], [3.911, 7.013, 24.541], [2.144, 0.197, 19.822], [9.164, 9.67, 23.434], [5.667, 5.519, 19.788], [7.435, 8.113, 20.808], [5.591, 9.4, 21.255], [9.111, 5.448, 19.399], [0.36, 6.702, 19.185], [9.161, 5.861, 24.974], [0.412, 1.755, 24.544], [5.664, 9.674, 23.438], [5.667, 6.893, 21.232], [5.663, 5.865, 24.97], [3.756, 9.35, 19.304], [0.4, 4.165, 19.358], [2.153, 1.632, 21.229], [7.415, 0.287, 23.146], [5.662, 3.051, 24.918], [9.164, 3.047, 24.926], [2.162, 9.676, 23.434], [2.16, 8.304, 24.907], [0.412, 8.264, 22.954], [7.414, 7.01, 24.543], [0.412, 0.291, 23.148], [9.162, 4.42, 23.451], [7.422, 3.01, 22.965], [5.659, 8.305, 24.913], [2.146, 6.886, 20.955], [3.914, 8.265, 22.954], [0.597, 1.396, 19.224], [2.198, 5.444, 19.408], [2.199, 4.127, 21.223], [7.418, 9.617, 19.401], [5.459, 0.045, 19.435], [7.313, 4.138, 19.294], [7.418, 8.259, 22.956], [3.912, 5.537, 23.158], [2.015, 5.521, 17.437], [3.916, 0.291, 23.15], [5.663, 4.425, 23.448], [2.165, 3.05, 24.918], [5.637, 4.157, 21.352], [9.16, 4.146, 21.293], [9.257, 5.431, 17.406], [0.411, 7.012, 24.54], [0.531, 9.368, 19.275], [3.892, 7.981, 20.837], [9.162, 0.604, 24.964], [9.225, 9.41, 21.254], [7.415, 5.537, 23.157], [2.16, 4.423, 23.447], [3.915, 3.012, 22.961], [3.636, 6.267, 15.27], [7.34, 9.632, 16.377], [5.315, 2.91, 16.832], [8.278, 7.583, 14.436], [0.718, 3.0, 16.514], [8.93, 0.38, 17.415], [5.741, 0.216, 17.523], [10.044, 7.394, 12.366], [3.391, 10.021, 16.09], [8.195, 4.821, 14.8], [7.278, 6.701, 19.26], [8.531, 3.8, 10.572], [0.311, 6.847, 16.87]]}, "structure_after_r2SCAN": {"cell_angstrom": [10.5, 10.5, 30.0], "elements": "O O O O O Si Si O Si Si Si Si O O O O O O Si O O O Si O Si Si O Si Si O O O O O O Si O O O O Si O O O O Si Si Si O O O Si Si Si O O O O O O O Si O O O Si O O Si Si O O Hf Hf O Hf Hf O Hf O O O O O Hf O O O O Hf O O Hf Hf Hf Hf Hf O Hf O O Hf Hf O O O O O O O O Hf O O Hf O Hf O O O O O Hf O O Hf O O O O O Hf O O O O Hf O Hf O O O Hf O Cs Pb Cs O Cs O O O Cs Cs O Cs Pb", "tags": "1110001010101101001111000100110001011100111010110101001111011100011100002121211222111211111221211111222121112222222222212111111221222111211212221111111111111", "positions_angstrom": [[7.946, 0.233, 10.136], [1.478, 7.479, 9.758], [3.318, 3.771, 14.632], [3.056, 2.138, 5.149], [9.836, 2.84, 7.441], [6.588, 8.017, 8.398], [8.575, 7.686, 12.867], [6.633, 6.939, 7.194], [2.804, 8.226, 9.213], [5.746, 5.693, 6.706], [4.174, 4.274, 10.598], [9.728, 3.36, 5.887], [10.252, 9.606, 9.902], [5.783, 0.002, 14.328], [7.892, 8.933, 8.244], [1.964, 0.208, 11.173], [4.562, 0.267, 6.316], [6.863, 2.815, 7.381], [6.061, 6.742, 11.335], [2.839, 1.484, 13.314], [5.314, 2.499, 13.432], [6.367, 7.429, 9.878], [1.737, 2.535, 5.982], [1.404, 1.349, 7.058], [3.181, 6.99, 6.562], [1.453, 5.827, 9.757], [0.522, 5.616, 8.39], [4.098, 9.515, 7.182], [8.31, 0.158, 11.743], [3.105, 9.284, 12.984], [2.936, 9.624, 8.334], [5.341, 8.984, 8.072], [10.031, 4.957, 6.012], [9.86, 0.749, 11.857], [1.696, 6.51, 6.16], [0.446, 0.39, 10.686], [3.65, 8.413, 10.557], [2.292, 6.882, 12.447], [3.284, 7.019, 8.196], [5.412, 4.876, 8.067], [3.176, 0.274, 12.29], [0.47, 1.632, 9.588], [5.38, 5.302, 11.002], [1.871, 3.975, 6.751], [3.523, 3.585, 11.883], [6.883, 3.196, 5.787], [0.71, 6.242, 12.535], [3.715, 2.932, 13.389], [3.531, 8.483, 6.06], [0.405, 5.366, 13.786], [0.426, 2.668, 5.026], [3.456, 7.949, 12.114], [5.512, 3.273, 8.182], [0.095, 1.511, 8.014], [0.625, 5.398, 11.07], [7.517, 6.615, 12.031], [2.904, 5.007, 9.815], [8.166, 9.158, 12.239], [6.562, 4.777, 5.657], [4.729, 0.496, 11.862], [7.302, 1.192, 12.44], [8.86, 9.934, 9.06], [9.449, 0.382, 7.916], [4.343, 6.039, 5.981], [8.344, 2.953, 5.179], [5.793, 0.964, 13.095], [5.061, 3.123, 9.74], [4.986, 7.424, 12.378], [0.892, 5.282, 6.852], [4.426, 1.811, 5.94], [4.299, 2.592, 7.363], [5.72, 2.302, 5.091], [7.005, 1.992, 24.195], [-0.002, 3.074, 20.438], [1.752, 0.849, 24.614], [-0.032, 8.256, 20.466], [3.504, 1.999, 24.195], [3.653, 6.903, 18.895], [8.951, 0.36, 18.971], [1.749, 6.102, 24.622], [0.001, 3.252, 22.616], [8.752, 8.542, 24.564], [8.716, 7.148, 20.618], [1.735, 9.63, 21.01], [3.48, 3.064, 20.424], [5.256, 0.848, 24.618], [3.608, 4.401, 18.933], [5.456, 1.983, 20.154], [3.318, 1.624, 18.886], [7.032, 3.194, 20.544], [8.55, 1.953, 20.174], [-0.001, 5.778, 22.808], [3.499, 7.252, 24.192], [1.73, 0.465, 19.5], [8.752, 9.91, 23.086], [5.266, 5.785, 19.454], [7.031, 8.351, 20.468], [5.18, 9.651, 20.908], [8.726, 5.713, 19.063], [-0.039, 6.963, 18.85], [8.749, 6.1, 24.625], [0.001, 1.995, 24.195], [5.253, 9.913, 23.09], [5.263, 7.143, 20.892], [5.251, 6.104, 24.622], [3.333, 9.603, 18.979], [0.007, 4.422, 19.001], [1.751, 1.893, 20.89], [7.004, 0.527, 22.797], [5.251, 3.291, 24.57], [8.752, 3.287, 24.578], [1.751, 9.916, 23.086], [1.748, 8.544, 24.558], [0.001, 8.504, 22.605], [7.002, 7.249, 24.194], [0.001, 0.53, 22.8], [8.751, 4.659, 23.103], [7.011, 3.25, 22.616], [5.248, 8.545, 24.564], [1.745, 7.134, 20.609], [3.502, 8.504, 22.606], [0.181, 1.66, 18.894], [1.776, 5.714, 19.073], [1.796, 4.381, 20.853], [7.013, 9.862, 19.073], [5.04, 0.277, 19.131], [6.922, 4.406, 18.951], [7.006, 8.499, 22.608], [3.501, 5.777, 22.809], [1.636, 5.816, 17.094], [3.505, 0.53, 22.802], [5.252, 4.665, 23.1], [1.753, 3.29, 24.57], [5.225, 4.405, 20.999], [8.763, 4.408, 20.932], [8.874, 5.706, 17.068], [-0.0, 7.251, 24.192], [0.122, 9.631, 18.924], [3.477, 8.228, 20.5], [8.75, 0.844, 24.616], [8.824, 9.668, 20.893], [7.004, 5.776, 22.808], [1.749, 4.663, 23.099], [3.503, 3.252, 22.613], [3.747, 6.412, 15.499], [6.983, 9.652, 16.319], [5.351, 3.047, 16.716], [8.359, 7.508, 14.392], [0.669, 3.261, 16.206], [8.477, 0.614, 17.101], [5.324, 0.334, 17.204], [10.099, 7.435, 12.297], [2.911, 10.247, 15.96], [8.017, 4.716, 14.633], [6.868, 6.97, 18.898], [8.586, 3.781, 10.701], [-0.094, 7.123, 16.472]]}, "run_times": ["melt and quench of 2 cells with the learned potential PET-MAD, 64 runs (157 atoms): 2,016 to 4,639 s each on 4 vCPUs (AMD EPYC, Intel Xeon).", "r²SCAN relaxation, 127 runs (157 atoms): 111 to 1,214 s each on 16 vCPUs (AMD EPYC, Intel Xeon).", "HSE06 single point, 4 runs (157 atoms): 427 to 659 s each on 16 vCPUs (AMD EPYC)."]}